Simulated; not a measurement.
{"fragment": "NiCl2", "formula": "NiCl2", "covered_by": "H*, 3 in the cell, or 2.6 a nm²", "face": "NiSi(111)", "about": "Part of a network of reactions for the thermal atomic layer deposition of NiSi on itself. The slab was cut from the crystal at rev-vdW-DF2's lattice (a = 5.156, b = 3.364, c = 5.600 Å), and is 8.2 Å thick, with its lowest 57% of atoms held and Ni and Si outermost. In rev-vdW-DF2 it had the lowest surface energy, by only 1 to 3%, of 39 endings of 9 low-index faces that aren't polar, each in its smallest cell, at chemical potentials midway between those of the film's equilibria with its two neighbouring solids. In rev-vdW-DF2's tests of this slab with Cl, CO and an adatom, a finer k-mesh than the energies' moved an energy of adsorption by up to 0.01 eV (0.8%), a wider cell (where the site was the same) by 0.009 eV (0.7%), and more held layers by 0.03 eV (2.3%), where the percentages are of those energies' mean size.", "method": "Plane-wave PAW DFT in our DFT code. rev-vdW-DF2 made the structures and vibrations, from starts that learned potentials proposed, and r²SCAN+rVV10, optB88-vdW and RPBE are single points on those structures. optB88-vdW is close kin to rev-vdW-DF2, so their agreement shows little. RPBE has no dispersion, so it binds large fragments too weakly, to the slab and to each other. A star marks what is adsorbed. Energies are electronic, with no zero-point energy unless they say so. PET-MAD ran with D3 dispersion. The slab is Ni42Si48, with its lowest 51 atoms held, in a cell of 1.16 nm² by 22.5 Å, with a dipole correction. Its k-mesh is 2×2 shifted for structures and 3×3 shifted for energies, which are extrapolated from a Gaussian smearing of 0.2 eV. Each energy had a search for lower electronic states. rev-vdW-DF2's also tested for a magnet, and the other methods have spin only where it found one. In a bond or a structure the slab's atoms are marked (s) and the layer's (l), and z is from the slab's highest atom under the layer alone. Atoms count as bonded within 1.22 times the sum of their covalent radii plus 0.1 Å, and hollows of different stacking aren't told apart. Wavenumbers are with the slab held still, so by the reduced mass the stretch of a bond to one of its atoms is too low, by up to about half where that atom is much the lighter. The layer is held still too, so the stretch of a heavy atom's bond to one of its light atoms can be several times too low. The layer's copies are spectators, and whatever the equation names is added to them. Every structure has that same count, which stay whole on the slab but are arranged anew, and its energy is taken against the layer alone, as its own search arranged it, which needn't be the lowest way. What is added can squeeze the spectators into the rest of a small cell, which can cost more than on a wide face at this coverage. Only a metal atom that is added, bare or in a complex, may bond to spectators, and not if one of its ligands is their like. Any other bond to one counts as another species, and so as another step. Whether such a layer would form, or last at a process's temperature, isn't tested here.", "the_layer_alone_in_rev-vdW-DF2": {"copies_by_their_bonds": {"H to 1 Si": 3}}, "known_errors": ["Against 9 binding energies of H, O and small molecules on Ru, Rh and Ir, derived from measurements, the mean absolute error was 0.33 eV (29% of the mean size) in rev-vdW-DF2, 0.49 (43%) in r²SCAN+rVV10, 0.33 (29%) in optB88-vdW and 0.29 (25%) in RPBE. In rev-vdW-DF2, all of them were too strong. RPBE's error is mostly that of NH₃ and two alkanes, which it binds too weakly or not at all. In rev-vdW-DF2, 7 differences between them of over 0.2 eV (0.61 on average) were 25% off, and 100% had the right sign. So rev-vdW-DF2 missed our pass mark (0.2 eV and 25%, with differences under 50% off and 85% right in sign). Trends between faces are barely tested. No measured case had a halogen, a precursor or a large ligand, or was on Mo or a compound.", "In all 26 whole reactions that were checked against tabulated enthalpies (of metal halides, carbonyls and RuO₄), all four methods put the way from the gaseous precursor to the film too far uphill, by a mean 1.6 to 1.9 eV a molecule (47% to 57% of the mean size). Their spread doesn't show this error, and how it's shared among the steps is unknown.", "That check is of clean faces. Among spectators only two values were checked, water's binding among O on Ru and CO's barrier to burning among O on Rh (with 0.44 of a layer, against the measured 0.5), and the mean absolute error was 0.18 eV (20% of the mean size) in rev-vdW-DF2, 0.33 (37%) in r²SCAN+rVV10, 0.18 (21%) in optB88-vdW and 0.27 (30%) in RPBE. These are too few for a pass.", "A lower arrangement may exist. A fragment that is no step's reactant has seldom had such a start.", "Of 161 random states and tops on covered faces, a search twice as long from another seed found one lower by over 0.1 eV for 29 (18%), by 1.12 eV at most, and only a higher one for 25. It found one for 1 of the 2 that had none.", "In 14 random cases with no spin in the narrower cells, VASP's r²SCAN+rVV10 gave the saddles' heights over their two ends within 0.008 eV of this program's on average (1.0% of their mean size), and 0.04 eV at worst."], "search": "The learned potential PET-MAD relaxed 56 starts, and then 32 changes to the lowest. The starts brought the free molecule down onto the layer or into a hole in it, or took its poses from the clean face, so a lower form may lie behind a barrier. Some were set aside, as it broke up (10 starts). Another learned potential relaxed the lowest again. DFT relaxed 4 of the proposed structures.", "reaction": "NiCl2(g) → NiCl2*", "its_energy_eV": {"covered": {"rev-vdW-DF2": -4.0, "r²SCAN+rVV10": -3.9, "optB88-vdW": -3.89, "RPBE": -2.73, "range": "1.27 eV, 35% of their mean size (0.11 eV without RPBE)", "signs": "agree"}, "clean": {"rev-vdW-DF2": -4.15, "r²SCAN+rVV10": -4.05, "optB88-vdW": -4.03, "RPBE": -2.95}}, "rise_from_the_clean_face_eV": {"rev-vdW-DF2": 0.14, "r²SCAN+rVV10": 0.15, "optB88-vdW": 0.14, "RPBE": 0.22, "range": "0.08 eV, 49% of their mean size (0.01 eV without RPBE)", "signs": "agree"}, "entrance": "PET-MAD pressed the molecule through the layer onto the slab and lifted it off in several ways, and DFT relaxed only the highest point of the lowest one or two, with the height of its centre held and springs that keep its bonds from stretching far, which can raise it. A point whose layer then moved by over 0.8 Å is passed over, so the easiest way in may be lower. It lay 2.4 Å from the slab, and at -0.78 eV against the free molecule in rev-vdW-DF2. So no clear barrier over the gas was seen, but the potential may hide one further in.", "in_rev-vdW-DF2": {"bonded": "Ni to 2 Ni and 3 Si; Cl to 1 Ni; Cl to 1 Si", "bonded_on_the_clean_face": "Ni to 2 Ni and 3 Si; Cl to 1 Ni; Cl to 1 Si", "bonds_to_the_slab_Å": {"Ni1–Si(s)": [2.3, 2.33, 2.48], "Ni1–Ni(s)": [2.52, 2.54], "Cl2–Ni(s)": [2.34], "Cl3–Si(s)": [2.17]}, "own_bonds_Å": {"Ni1–Cl2": 2.25, "Ni1–Cl3": 2.38}, "bader_charge_e": -1.05, "bader_charges_e": {"Ni1": 0.07, "Cl2": -0.47, "Cl3": -0.66}, "work_function_eV": {"the_layer_alone": 4.91, "with_it": 5.12}, "to_the_nearest_spectators_Å": ["Cl2–H(l) 3.05", "Cl2–H(l) 3.46", "Cl2–H(l) 5.23"], "structure_Å": "Ni1 0.00 0.00 0.54; Cl2 -1.73 0.12 1.97; Cl3 1.72 -0.61 2.06; Ni(s) 1.33 0.92 -1.42; Si(s) -0.68 1.88 -0.66; Si(s) -1.01 -1.87 -0.33; Ni(s) -2.38 0.17 -0.27; Si(s) 2.29 -0.73 -0.04; H(l) -3.52 2.55 1.47; H(l) -5.06 -0.43 1.19; H(l) -5.21 -3.76 1.45"}, "doubts": ["Some of these results are doubtful; see the notes after them."], "notes_on_the_results": {"doubts": ["On PET-MAD 10 of 56 starts of NiCl2* broke up, so it may split where it reaches the slab, as most of those starts put it in a ready hole in the layer. Its state is only the lowest that stayed whole.", "On PET-MAD 30 of 112 starts of NiCl2* on the clean face broke up, so it may split as it lands. Its state is only the lowest that stayed whole."]}, "run_times": ["a search for a fragment's layers with the learned potential PET-MAD (117 atoms): 1,780 s on 16 vCPUs (AMD EPYC).", "anneals by molecular dynamics, and relaxations with a learned potential, and not DFT (93 atoms): 86 s on one shared H100.", "relaxations with a learned potential, and not DFT, 2 runs (93 to 96 atoms): 1 s each on one shared H100.", "rev-vdW-DF2 relaxation of a slab in our DFT code, 9 runs (93 to 96 atoms): 55 to 129 s each on 16 vCPUs (AMD EPYC, Intel Xeon).", "rev-vdW-DF2 single point on a slab in our DFT code, with a search for lower electronic states, 6 runs (93 to 96 atoms): 51 to 557 s each on 16 vCPUs (AMD EPYC, Intel Xeon).", "a search for a fragment's poses with the learned potential PET-MAD (93 atoms): 832 s on 16 vCPUs (AMD EPYC).", "a search for a fragment's poses among spectators with the learned potential PET-MAD (96 atoms): 987 s on 16 vCPUs (Intel Xeon).", "r²SCAN+rVV10 single point on a slab in our DFT code, with a search for lower electronic states, 4 runs (93 to 96 atoms): 168 to 2,989 s each on 16 vCPUs (AMD EPYC, Intel Xeon).", "optB88-vdW single point on a slab in our DFT code, with a search for lower electronic states, 4 runs (93 to 96 atoms): 49 to 715 s each on 16 vCPUs (AMD EPYC, Intel Xeon).", "RPBE single point on a slab in our DFT code, with a search for lower electronic states, 4 runs (93 to 96 atoms): 43 to 661 s each on 16 vCPUs (AMD EPYC, Intel Xeon).", "rev-vdW-DF2 force constants of an adsorbate by finite differences in our DFT code (96 atoms): 272 s on 16 vCPUs (Intel Xeon).", "rev-vdW-DF2 relaxation with a molecule's height held in our DFT code, with the learned potential PET-MAD choosing the steps, 2 runs (96 atoms): 367 to 487 s each on 16 vCPUs (AMD EPYC, Intel Xeon)."]}